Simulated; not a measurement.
{"formula": "HgZnTe2", "space_group": "P-4m2", "property": "lattice thermal conductivity", "of": {"temperature_K": 600}, "method": {"name": "the phonons' Boltzmann equation with three-phonon, four-phonon and isotope scattering, and wave-like tunnelling between branches, on forces from r²SCAN+rVV10", "program": "The DFT code, phono3py 4.13 and FourPhonon 1.3, with our own scripts for the force constants", "known_error": "In our tests near 300 K, some in PBEsol, crystals that were too anharmonic for this method or had imaginary modes came out at 0.3 to 4 times the measured value."}, "notes": ["Hg and Zn are ordered here on sites with like surroundings, over which a real sample may mix them at random. The conductivity is the ordered model's. Scattering by disorder is left out, so the disordered alloy's may be several times lower, above all where it mixes unlike masses.", "Wavevectors q are in the reciprocal axes of the conventional cell.", "The values leave out spin–orbit coupling.", "The remaining notes are on the crystal's structure and ground state.", "The ground state's two gaps alone don't show whether spin–orbit coupling has inverted the bands.", "Without spin–orbit coupling, a narrow gap in r²SCAN+rVV10 of a compound of Sb, Te, Hg or Tl can be too wide as well as too narrow.", "With spin–orbit coupling a gap in r²SCAN+rVV10 is usually too narrow, unless the bands are inverted, so it needn't be nearer the real one than the gap without."], "caution": "Some of these results are doubtful; see the notes after them.", "structure": {"cell": {"a": 4.439, "c": 6.341}, "sites": [["Hg", "1a", 0, 0, 0], ["Zn", "1c", 0.5, 0.5, 0.5], ["Te", "2g", 0, 0.5, 0.2717]], "relaxed_in": "r²SCAN+rVV10", "starting_structure": "a calculated one from the Materials Project"}, "values": {"conductivity_W_per_m_K": null}, "ground_state": {"method": "r²SCAN+rVV10", "program": "dft", "energy_above_hull_meV_per_atom": 11, "magnetic_order": "none"}, "notes_on_the_results": {"notes": ["The conductivity isn't settled, since in displacements as large as thermal motion's at 600 K the cubic forces are 33.1% of the harmonic ones, and we trust force constants of the lattice at rest only up to 30%. The fitted force constants give no imaginary phonon.", "Its phonons' widths are on average 10.1% of their frequencies, where we trust this perturbation theory only up to 8%. Without four-phonon scattering, whose calculated rates are unsure once they are so high, the mean width would be 6.1%. The solution itself came to 0.63 W/(m K), as a mean over directions. That and the figures below may be far off, and count as no values. In our tests, crystals that were too anharmonic mostly came out at 0.4 to 0.9 times their measured conductivities, but CuI at 4 times. The force constants were fitted to the forces in 128 randomly displaced supercells, with Born charges found by perturbation theory with r²SCAN.", "By direction, the solution came to 0.72 W/(m K) in the plane of a and b, and 0.46 along c.", "The heat capacity is 1.32 MJ/(m³ K). In displacements as large as classical thermal motion's, the cubic forces are 33% of the harmonic ones. The strongest bonds set that figure, which says little of a loosely held atom. Over all the modes, most of which carry little heat, the phonons' widths are on average 10.1% of their frequencies, and would be 6.1% without four-phonon scattering. Four-phonon collisions make 45% of the scattering of those that carry the heat.", "Half of the heat is carried by phonons below 36 cm⁻¹, and nine tenths below 81, in a spectrum that reaches 186. Half is carried by free paths of over 4.9 nm, in modes that hold 2.6% of the heat capacity. Half is carried by phonons that are faster than 1.4 km/s, and half by those that live longer than 2.7 ps. These medians follow whichever modes still carry the heat, so more scattering can raise them.", "By frequency, in steps of 10 cm⁻¹ from zero, the shares of the heat are 13, 15, 15, 11, 13, 11, 7, 5, 4 and 2%, with 4% above 100. By branch, counted from the lowest at each wavevector, the first 6 carry 16, 24, 12, 18, 27 and 1%, and the other 6 together 2%.", "These are the 8 modes with the largest shares of the heat on this mesh of 3,757 wavevectors, each with its number of equivalent wavevectors, its frequency, speed and lifetime, and their joint share: branch 1 at q = (1/17, 0, 0), ×4, 5 cm⁻¹, 1.2 km/s, 170 ps, 3.1%; branch 3 at q = (1/17, 0, 0), ×4, 14 cm⁻¹, 3.0 km/s, 22 ps, 2.7%; branch 1 at q = (1/17, 0, 1/13), ×8, 8 cm⁻¹, 1.3 km/s, 76 ps, 2.6%; branch 2 at q = (1/17, 0, 0), ×4, 8 cm⁻¹, 1.9 km/s, 51 ps, 2.4%; branch 1 at q = (1/17, 1/17, 1/13), ×8, 9 cm⁻¹, 1.3 km/s, 42 ps, 1.4%; branch 3 at q = (1/17, 0, 1/13), ×8, 20 cm⁻¹, 3.0 km/s, 6.8 ps, 1.3%; branch 2 at q = (1/17, 1/17, 0), ×4, 10 cm⁻¹, 1.6 km/s, 47 ps, 1.3%; branch 2 at q = (1/17, 0, 1/13), ×8, 9 cm⁻¹, 1.4 km/s, 32 ps, 1.3%. The modes nearest Γ also stand for the longer waves that the mesh misses, so their shares, and those of the lowest frequencies, depend on the mesh. The four-phonon rates are sampled at random, so the lifetime and share of a mode that is scattered mostly that way can be far off.", "It would be 94% higher without four-phonon scattering, the same with one isotope of each element, and 2% lower by relaxation times, which treat every collision as resisting the flow. The rise without four-phonon scattering is more than those collisions' share suggests, partly since it rests on modes with little other scattering, which are sampled coarsely. Tunnelling between modes gives 17% of it, or 0.11 W/(m K), which is left out of the shares of the heat above. Our own correction for the longest sound waves, which phono3py's mesh samples poorly, gives 7% of the conductivity. In grains of 100 nm, whose walls scatter every phonon, it is 0.55 W/(m K), or 87% as much. Of the heat in those grains, tunnelling aside, half is carried below 41 cm⁻¹ and nine tenths below 84, and the lowest three branches carry 45%. With the bulk crystal's tunnelling, the conductivity within such a grain is 0.63 W/(m K) along a, 0.63 along b and 0.39 along c. Tunnelling isn't calculated again for the mean values without four-phonon scattering, with one isotope of each element and in grains, but is held at 0.11 W/(m K).", "By the fitted force constants, the lowest optical mode at Γ is 26 cm⁻¹, moving the atoms mostly perpendicular to c, with 39% of its kinetic energy on Te, 37% on Hg and 24% on Zn; and the lowest mode of the waves that double the cell, at M, is 16 cm⁻¹, with 74% of its kinetic energy on Hg and 26% on Te. Under 40 cm⁻¹ the fit can be off by tens of cm⁻¹, and can hide a weak instability.", "At 600 K its phonons are strongly damped. Heat then also shifts their frequencies, which is left out, and can change the value by a third or more.", "A separate calculation of its harmonic spectrum, by frozen waves, found no imaginary mode at its own wavevectors.", "The remaining notes are on the crystal's structure and ground state.", "Another structure of this formula, one built by analogy in space group I-42d, lies 8 meV per atom below the crystal."]}, "run_times": {"this_property": ["Drawing of randomly displaced supercells: 1 s on 4 vCPUs (AMD EPYC).", "r²SCAN+rVV10 single point, 82 runs: from 7 s (24 atoms, 12 k-points) to 59 s (32 atoms, 18 k-points) on 16 vCPUs, summing to 18 min.", "r²SCAN+rVV10 single point, 50 runs: from 11 s (16 atoms, 2×2×2 k-mesh) to 25 s (24 atoms, 9 k-points) on 4 vCPUs (AMD EPYC), summing to 17 min.", "r²SCAN DFPT permittivity and Born charges with their ground state (4 atoms, 294 k-points, further k-points of its own for the field's response): 58 s on 4 vCPUs (AMD EPYC).", "phono3py and FourPhonon, phonon Boltzmann transport with three-phonon scattering and randomly sampled four-phonon processes, after a fit of force constants to given forces (4 atoms, 3,757 three-phonon q-points): 2.4 min on 16 vCPUs (Intel Xeon).", "Together these used 6.6 vCPU-hours."]}}